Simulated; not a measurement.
{"formula": "EuRh(PO4)2", "space_group": "C2/m", "property": "relaxed structure and formation energy", "method": {"name": "r²SCAN", "program": "dft", "known_error": "On oxides and halides in our tests, it missed measured formation enthalpies by 0.07 eV per atom and volumes by 1% on average. Its competing phases and elements may have used any of our builds. Put on one zero, their energies agreed within 0.13 meV per atom in nine of ten, but about one magnetic run in fifty ended in another state."}, "notes": ["A learned potential took the relaxation's first steps, and DFT finished it. No distortion of lower symmetry was looked for, except any that an order of spins or orbitals brings, so the crystal may be unstable against one.", "The hull is built from a list of measured and predicted phases of these elements, in the same method. Most of those were relaxed by a learned potential and then loosely by DFT, which in a few left the potential's cell as it was.", "In our tests the cohesive energies of 22 transition metals missed by 0.4 eV per atom on average, and a compound carries its elements' errors in proportion.", "The states at the Fermi level are averaged over about 0.1 eV.", "A label such as O1 counts that element's sites, in the structure's order.", "Through its 6 O, Eu shares edges with 2 Rh, and corners with 6 P. Through its 6 O, Rh shares edges with 2 Eu, and corners with 6 P. Through its 4 O, P shares corners with 3 Eu and 3 Rh.", "r²SCAN can make the volume of a compound of divalent Eu 5% too small. It also binds trivalent Eu too weakly, by about 0.6 eV for each Eu atom beyond its usual error, in our test against measurement.", "r²SCAN can choose the wrong magnetic order in a metal."], "caution": "Some of these results are doubtful; see the notes after them.", "values": {"formation_energy_eV_per_atom": -2.333, "energy_above_hull_meV_per_atom": 13, "cohesive_energy_eV_per_atom": 5.43, "band_gap_eV": 0.0, "states_at_fermi_level_per_eV_per_atom": 0.55, "unenhanced_sommerfeld_coefficient_mJ_per_K2_per_mol_of_atoms": 1.29, "density_g_per_cm3": 5.04, "volume_Å3_per_atom": 12.2, "magnetic_order": "ferrimagnetic", "kind_of_order_is_decided_in_this_method": false, "net_moment_μB_per_formula_unit": 0.31, "dimensions_of_bonding": 3, "is_polar": false, "nearest_neighbours_Å": {"P–O": 1.52, "Rh–O": 1.97, "Eu–O": 2.44}, "neighbours": {"Eu": "6 O at 2.44 Å [4 more O at 3.13 Å]", "Rh": "6 O (2 at 1.97 and 4 at 2.03 Å) [RhO₆ octahedron, angles 83 to 97°]", "P": "4 O (2 at 1.52 and 2 at 1.56 Å)", "O1": "1 P at 1.52 Å and 1 Rh at 1.97 Å (P–O–Rh 134°)", "O2": "1 P at 1.52 Å and 1 Eu at 2.44 Å", "O3": "1 P at 1.56 Å, 1 Rh at 2.03 Å (P–O–Rh 128°) and 1 Eu at 2.44 Å"}, "shortest_distances_of_other_pairs_Å": {"Eu–Rh": 3.55}, "lowest_mixture_of_other_formulas": [{"formula": "EuPO4", "space_group": "P2_1/c", "share_of_atoms": 0.5, "formation_energy_eV_per_atom": -2.972, "structure_is_from": "the Materials Project"}, {"formula": "RhPO4", "space_group": "Imma", "share_of_atoms": 0.5, "formation_energy_eV_per_atom": -1.72, "structure_is_from": "the Materials Project"}], "energy_above_that_mixture_meV_per_atom": 13}, "structure": {"cell": {"a": 7.896, "b": 5.232, "c": 7.1, "beta": 93.29}, "sites": [["Eu", "2a", 0, 0, 0], ["Rh", "2c", 0, 0, 0.5], ["P", "4i", 0.3676, 0, 0.7179], ["O", "4i", 0.2486, 0, 0.5426], ["O", "4i", 0.2938, 0, 0.9113], ["O", "8j", 0.0181, 0.2562, 0.2872]], "relaxed_in": "r²SCAN", "before_relaxation": {"source": "a calculated one, made by putting other elements into a structure from the Materials Project or the Crystallography Open Database and relaxing it with the learned potential PET-OMat", "space_group": "C2/m", "cell": {"a": 8.073, "b": 5.288, "c": 7.197, "beta": 92.1}, "sites": [["Eu", "2a", 0, 0, 0], ["Rh", "2c", 0, 0, 0.5], ["P", "4i", 0.3612, 0, 0.716], ["O", "4i", 0.2445, 0, 0.5439], ["O", "4i", 0.2873, 0, 0.9093], ["O", "8j", 0.0252, 0.2564, 0.2891]]}}, "notes_on_the_results": {"notes": ["The formation energy is relative to distorted bcc Eu (antiferromagnetic in r²SCAN), fcc Rh, black P (measured enthalpies usually start from red P or else from white P, which lies higher) and O₂ molecules.", "Another structure of this formula, one built by analogy with a form of SrTiP₂O₈, in space group C2/c, lies 9 meV per atom below the crystal. That structure has a formation energy of −2.342 eV per atom and 12.2 Å³ per atom, and is listed with 24 atoms in its primitive cell. On its own mesh of k-points, that structure's gap is zero in r²SCAN (a full calculation may find another magnetic order, and a gap that differs by about 1 eV).", "Its Eu has a moment of about 6 μB, which marks it as trivalent, or nearly so. The real trivalent ion has no moment in its ground state, since its orbital moment, which is left out here, cancels its spin. r²SCAN also puts its one empty majority-spin 4f level at or just above the Fermi level, which closes any real gap or makes it far too narrow.", "The magnetic order is undecided, since the lowest states are too close to rank with confidence.", "Its Fermi level lies about 0.3 eV below a gap of about 1.7 eV, with 2 holes between them for every 24 atoms. r²SCAN puts europium's filled 4f states too high, which often closes a gap, and then makes its magnetic order unreliable. In that functional the crystal's electrons nearly fill whole bands, so the real one may well be a semiconductor."]}, "run_times": {"relaxation_and_ground_state": ["r²SCAN single point, 2 runs (12 atoms, spin-polarised): 19 s (128 k-points, light settings) and 21 s (60 k-points) on 4 vCPUs (Intel Xeon).", "r²SCAN single point, 8 runs (spin-polarised): from 9 s (24 atoms, 64 k-points, light settings) to 55 s (24 atoms, 363 k-points) on 16 vCPUs, summing to 3.2 min.", "r²SCAN relaxation (12 atoms, 288 k-points, spin-polarised, 7 steps): 27 s on 16 vCPUs (Intel Xeon).", "r²SCAN single point with band energies, 3 runs (24 atoms, 363 k-points, spin-polarised): from 61 s (bands at 17 k-points) to 84 s (bands at 78 k-points) on 16 vCPUs (Intel Xeon), summing to 3.8 min.", "Together these used 2.0 vCPU-hours."]}}